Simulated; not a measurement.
{"formula": "SrN2", "space_group": "I4/mmm", "property": "electric field gradients and quadrupole couplings", "method": {"name": "r²SCAN", "program": "dft", "known_error": "In our tests on 74 crystals, none a known magnet or with a U, 83 quadrupole couplings lay typically 10% from the measured ones, but small ones can be far off, and in four salts with nearly degenerate d orbitals Fe's Mössbauer splittings were mostly 1.6 to 3 times too large."}, "notes": ["The gradients are for atoms at rest. Vzz is the tensor's principal value of largest size. A coupling is the size of eQVzz/h, for the isotope's tabulated quadrupole moment Q (Stone, IAEA, INDC(NDS)-0833, 2021).", "The gradients are those of the magnetic state, whose order, uneven filling of the orbitals or slight distortion can give a site a gradient or an asymmetry that the structure's symmetry forbids. Where it makes a site's atoms differ, the largest is given. An NQR line leaves out the hyperfine field of that order, which would split it.", "The remaining notes are on the crystal's structure and ground state.", "The measured crystal that matches it was made under high pressure, and may be only metastable at normal pressure.", "r²SCAN makes azides too stable beside N₂. So an azide can seem stable though the real one would release energy by giving off N₂."], "caution": "Some of these results are doubtful; see the notes after them.", "values": {"sites": {"Sr": {"Vzz_1e21_V_per_m2": -9.88, "asymmetry": 0.0, "isotope": "87Sr", "quadrupole_coupling_size_MHz": 72.9, "highest_NQR_line_MHz": 12.1}, "N": {"Vzz_1e21_V_per_m2": -0.06, "asymmetry": 0.0, "Vzz_axis": "along c (towards a neighbouring N)", "isotope": "14N", "quadrupole_coupling_size_MHz": 0.03, "highest_NQR_line_MHz": 0.022}}}, "structure": {"cell": {"a": 3.832, "c": 6.302}, "sites": [["Sr", "2a", 0, 0, 0], ["N", "4e", 0, 0, 0.4001]], "relaxed_in": "r²SCAN", "starting_structure": "a measured one from the Crystallography Open Database"}, "ground_state": {"method": "r²SCAN", "program": "dft", "energy_above_hull_meV_per_atom": 0, "magnetic_order": "antiferromagnetic"}, "notes_on_the_results": {"notes": ["By Löwdin's projections, N's p orbital along the axis of Vzz holds 1.21 electrons, and the two across it 1.30 each on average. These counts move charge from anions to cations, so they compare only between sites with like neighbours, and to about 0.03 electron. So small an imbalance says little about the gradient.", "At Sr, a coarser mesh of k-points may change the gradient by up to a quarter, or by 0.04 × 10²¹ V/m² where it is small.", "The remaining notes are on the crystal's structure and ground state.", "Only some starts reach its moments, and DFT often gives such a metal moments that the real one lacks, so this one's may not be real.", "The ground state's bands, in r²SCAN, touch or overlap only slightly, and that functional can close a real gap."]}, "run_times": {"this_property": ["r²SCAN single point with electric field gradients, 2 runs (6 atoms, spin-polarised): 5 s (1,960 k-points) and 6 s (4,050 k-points) on 16 vCPUs (AMD EPYC).", "r²SCAN single point (6 atoms, 968 k-points, spin-polarised): 6 s on 4 vCPUs (AMD EPYC).", "Together these used 3.3 vCPU-minutes."]}}